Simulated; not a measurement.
{"formula": "La3Fe2Cu2Si4", "space_group": "Immm", "property": "magnetic ground state among collinear orders", "method": {"name": "r²SCAN", "program": "dft", "known_error": "On metals of V to Ni other than oxides and halides in our tests, it told rightly whether a magnet has a net moment or is an antiferromagnet in 82 of 96, made strong magnets' net moments 14% too large on average, and gave moments to 13 of 22 that have no magnetic order. Its competing phases and elements may have used any of our builds. Put on one zero, their energies agreed within 0.13 meV per atom in nine of ten, but about one magnetic run in fifty ended in another state."}, "notes": ["The moments are spins alone, and a site's is that within a sphere whose radius is about 0.4 of its atom's shortest bond.", "r²SCAN puts the magnetic metals Cr, Fe and Co too low in energy beside many of their compounds, so one that has been made can seem unstable, most of all where that element is among its competing phases.", "Plain r²SCAN's moments in the antiferromagnetic metals that we tested were about right where the measured ones are large, but 1 to 2 μB too high where those are about 2 μB or less. Plain r²SCAN also gives moments, small or large, to many metals that have no magnetic order."], "caution": "Some of these results are doubtful; see the notes after them.", "values": {"magnetic_order": "antiferromagnetic", "kind_of_order_is_decided_in_this_method": true, "net_moment_μB_per_formula_unit": 0.0, "site_moments_μB": {"Fe": [2.55, -2.55]}, "list_of_orders": [{"order": "the ground state's order (spins opposed in half of the Fe–Fe pairs at 2.96 Å, all at 4.12 Å, all at 4.24 Å and all at 12.19 Å)", "energy_meV_per_magnetic_atom": -87}, {"order": "spins opposed in half of the Fe–Fe pairs at 2.96 Å, all at 4.12 Å, all at 4.24 Å and none at 12.19 Å", "energy_meV_per_magnetic_atom": -85}, {"order": "spins opposed in half of the Fe–Fe pairs at 2.96 Å, none at 4.12 Å, all at 4.24 Å and all at 12.19 Å", "energy_meV_per_magnetic_atom": -25}, {"order": "spins opposed in half of the Fe–Fe pairs at 2.96 Å, none at 4.12 Å, all at 4.24 Å and none at 12.19 Å", "energy_meV_per_magnetic_atom": -25}, {"order": "spins opposed in all of the Fe–Fe pairs at 2.96 Å, none at 4.12 Å, none at 4.24 Å and all at 12.19 Å", "energy_meV_per_magnetic_atom": -15.5}, {"order": "parallel spins", "energy_meV_per_magnetic_atom": 0}]}, "structure": {"cell": {"a": 4.172, "b": 4.264, "c": 24.002}, "sites": [["La", "2a", 0, 0, 0], ["La", "4j", 0.5, 0, 0.1501], ["Fe", "4i", 0, 0, 0.2486], ["Cu", "4j", 0.5, 0, 0.4026], ["Si", "4i", 0, 0, 0.4494], ["Si", "4j", 0.5, 0, 0.3008]], "relaxed_in": "r²SCAN", "starting_structure": "a calculated one from the Open Quantum Materials Database"}, "ground_state": {"method": "r²SCAN", "program": "dft", "energy_above_hull_meV_per_atom": 49}, "notes_on_the_results": {"notes": ["By their coarse meshes of k-points, the list's energies can be several meV off.", "Spins are opposed in half of the Fe–Fe pairs at 2.98 Å and in all at 4.17 Å.", "This is the lowest state found from 11 collinear starts. The list's distances and energies, per Fe, are from rougher runs with fewer k-points, on the structure relaxed from parallel spins. With the two compared states relaxed and with the full k-points, this state lies 123 meV per Fe below parallel spins. The list leaves out further states, from −2.9 up.", "In its magnetic order, a distortion strains the crystal by up to 0.6%, which is averaged out in the structure that is given."]}}